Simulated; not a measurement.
{"formula": "La2PtCu3", "space_group": "Pmm2", "property": "relaxed structure and formation energy", "method": {"name": "r²SCAN", "program": "our DFT code", "known_error": "On alloys and other crystals with few anions or none in our tests, it missed measured formation enthalpies by 0.05 eV per atom and volumes by 1.5% on average. Its competing phases and elements may have used any of our builds. Put on one zero, their energies agreed within 0.13 meV per atom in nine of ten, but about one magnetic run in fifty ended in another state."}, "notes": ["A learned potential took the relaxation's first steps, and DFT finished it. No distortion of lower symmetry was looked for, except any that an order of spins or orbitals brings, so the crystal may be unstable against one.", "The values with spin–orbit coupling rest on a further run, with no atom moved. All the others leave it out. In our tests on six compounds, our DFT code and VASP differed by 0.01 eV per atom on average in the coupling's effect on the formation energy.", "The hull is built from a list of measured and predicted phases of these elements, in the same method. Most of those were relaxed by a learned potential and then loosely by DFT, which in a few left the potential's cell as it was.", "In our tests the cohesive energies of 22 transition metals missed by 0.4 eV per atom on average, and a compound carries its elements' errors in proportion.", "The states at the Fermi level are averaged over about 0.1 eV.", "A label such as La1 counts that element's sites, in the structure's order.", "The formation energy is relative to double hcp La, fcc Pt and fcc Cu."], "structure": {"cell": {"a": 3.913, "b": 4.287, "c": 7.569}, "sites": [["La", "1a", 0, 0, 0], ["La", "1b", 0, 0.5, 0.4867], ["Pt", "1c", 0.5, 0, 0.3323], ["Cu", "1c", 0.5, 0, 0.6712], ["Cu", "1d", 0.5, 0.5, 0.1469], ["Cu", "1d", 0.5, 0.5, 0.8259]], "relaxed_in": "r²SCAN", "before_relaxation": {"source": "a calculated one from the Alexandria database", "space_group": "Pmm2", "cell": {"a": 3.896, "b": 4.355, "c": 7.588}, "sites": [["La", "1a", 0, 0, 0], ["La", "1b", 0, 0.5, 0.4842], ["Pt", "1c", 0.5, 0, 0.3288], ["Cu", "1c", 0.5, 0, 0.6701], ["Cu", "1d", 0.5, 0.5, 0.1456], ["Cu", "1d", 0.5, 0.5, 0.8226]]}}, "values": {"formation_energy_eV_per_atom": -0.506, "energy_above_hull_meV_per_atom": 29, "cohesive_energy_eV_per_atom": 4.71, "band_gap_eV": 0.0, "states_at_fermi_level_per_eV_per_atom": 0.72, "unenhanced_sommerfeld_coefficient_mJ_per_K2_per_mol_of_atoms": 1.69, "density_g_per_cm3": 8.68, "volume_Å3_per_atom": 21.16, "magnetic_order": "none", "formation_energy_with_spin_orbit_eV_per_atom": -0.496, "band_gap_with_spin_orbit_eV": 0.0, "states_at_fermi_level_with_spin_orbit_per_eV_per_atom": 0.71, "dimensions_of_bonding": 3, "is_polar": true, "nearest_neighbours_Å": {"Cu–Cu": 2.43, "Pt–Cu": 2.56, "La–Cu": 3.11, "La–Pt": 3.13}, "neighbours": {"La1": "10 Cu (4 at 3.11, 2 at 3.17 and 4 at 3.19 Å), 2 Pt at 3.19 Å and 2 La at 3.91 Å", "La2": "4 Pt at 3.13 Å, 8 Cu (4 at 3.22 and 4 at 3.23 Å) and 2 La at 3.91 Å", "Pt": "3 Cu (2 at 2.56 and 1 at 2.57 Å) and 6 La (4 at 3.13 and 2 at 3.19 Å)", "Cu1": "2 Cu at 2.44 Å, 1 Pt at 2.57 Å and 6 La (2 at 3.17 and 4 at 3.22 Å)", "Cu2": "1 Cu at 2.43 Å, 2 Pt at 2.56 Å and 6 La (4 at 3.11 and 2 at 3.23 Å)", "Cu3": "3 Cu (1 at 2.43 and 2 at 2.44 Å) and 6 La (4 at 3.19 and 2 at 3.23 Å)"}, "shortest_distances_of_other_pairs_Å": {"Pt–Pt": 3.91}, "lowest_mixture_of_other_formulas": [{"formula": "LaCu2", "space_group": "P6/mmm", "share_of_atoms": 0.333, "formation_energy_eV_per_atom": -0.195, "structure_is_from": "the Materials Project"}, {"formula": "LaCu5", "space_group": "P6/mmm", "share_of_atoms": 0.333, "formation_energy_eV_per_atom": -0.137, "structure_is_from": "the Materials Project"}, {"formula": "LaPt", "space_group": "Cmcm", "share_of_atoms": 0.333, "formation_energy_eV_per_atom": -1.273, "structure_is_from": "the Materials Project"}], "energy_above_that_mixture_meV_per_atom": 29}, "notes_on_the_results": {"notes": ["Another structure of this formula, one from Alexandria in space group Fmmm, lies 3 meV per atom below the crystal, which counts as a tie, and has nearly the same volume.", "No lower state came from starting with parallel or opposed spins."]}, "run_times": {"relaxation_and_ground_state": ["The learned potential PET-MAD, first guess at the structure, which DFT may not use (6 atoms): 9 s on 4 vCPUs (AMD EPYC).", "Our DFT code, r²SCAN single point, 16 runs: from 11 s (6 atoms, 252 k-points, light settings) to 43 s (12 atoms, 140 k-points, spin-polarised, light settings) on 4 vCPUs (AMD EPYC), summing to 6.3 min.", "Our DFT code, r²SCAN single point, 2 runs (12 atoms, 126 k-points, spin-polarised, light settings): 16 to 17 s each on 16 vCPUs (AMD EPYC).", "Our DFT code, r²SCAN relaxation (6 atoms, 320 k-points, 6 steps): 38 s on 4 vCPUs (AMD EPYC).", "Our DFT code, r²SCAN single point with band energies (6 atoms, 336 k-points, bands at 296 k-points): 12 s on 16 vCPUs (AMD EPYC).", "Our DFT code, r²SCAN single point with density of states (6 atoms, 160 k-points, 1,280-point k-mesh for the density of states): 28 s on 4 vCPUs (AMD EPYC).", "Our DFT code, r²SCAN+SOC single point with density of states (6 atoms, 160 k-points, 1,280-point k-mesh for the density of states): 27 s on 16 vCPUs (AMD EPYC).", "Together these used 50 vCPU-minutes."]}}